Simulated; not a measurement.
{"formula": "Sc2Mg3Ru", "space_group": "P4/mmm", "property": "relaxed structure and formation energy", "method": {"name": "r²SCAN", "program": "dft", "known_error": "On alloys and other crystals with few anions or none in our tests, it missed measured formation enthalpies by 0.05 eV per atom and volumes by 1.5% on average. Its competing phases and elements may have used one too. Put on one zero, their energies agreed within 0.13 meV per atom in nine of ten, but about one magnetic run in fifty ended in another state."}, "notes": ["A learned potential took the relaxation's first steps, and DFT finished it. No distortion of lower symmetry was looked for, except any that an order of spins or orbitals brings, so the crystal may be unstable against one.", "The hull is built from a list of measured and predicted phases of these elements, in the same method. Most of those were relaxed by a learned potential and then loosely by DFT, which in a few left the potential's cell as it was.", "In our tests the cohesive energies of 22 transition metals missed by 0.4 eV per atom on average, and a compound carries its elements' errors in proportion.", "The states at the Fermi level are averaged over about 0.1 eV.", "A label such as Mg1 counts that element's sites, in the structure's order.", "Our list of phases has no other structure of this formula, so none was compared."], "structure": {"cell": {"a": 3.235, "c": 12.012}, "sites": [["Sc", "2g", 0, 0, 0.373], ["Mg", "1a", 0, 0, 0], ["Mg", "2h", 0.5, 0.5, 0.1755], ["Ru", "1d", 0.5, 0.5, 0.5]], "relaxed_in": "r²SCAN", "before_relaxation": {"source": "a calculated one, made by putting other elements into a structure from the Materials Project or the Crystallography Open Database and relaxing it with the learned potential PET-OMat", "space_group": "P4/mmm", "cell": {"a": 3.251, "c": 12.091}, "sites": [["Sc", "2g", 0, 0, 0.3733], ["Mg", "1a", 0, 0, 0], ["Mg", "2h", 0.5, 0.5, 0.1771], ["Ru", "1d", 0.5, 0.5, 0.5]]}}, "values": {"formation_energy_eV_per_atom": -0.29, "energy_above_hull_meV_per_atom": 0, "cohesive_energy_eV_per_atom": 3.54, "band_gap_eV": 0.0, "states_at_fermi_level_per_eV_per_atom": 0.41, "unenhanced_sommerfeld_coefficient_mJ_per_K2_per_mol_of_atoms": 0.98, "density_g_per_cm3": 3.49, "volume_Å3_per_atom": 20.95, "magnetic_order": "none", "dimensions_of_bonding": 3, "is_polar": false, "nearest_neighbours_Å": {"Sc–Ru": 2.75, "Mg–Mg": 3.11}, "neighbours": {"Sc": "4 Ru at 2.75 Å, 5 Sc (1 at 3.05 and 4 at 3.24 Å) and 4 Mg at 3.30 Å", "Mg1": "12 Mg (8 at 3.11 and 4 at 3.24 Å) [cuboctahedron]", "Mg2": "8 Mg (4 at 3.11 and 4 at 3.24 Å) and 4 Sc at 3.30 Å [cuboctahedron]", "Ru": "8 Sc at 2.75 Å [cube]"}, "shortest_distances_of_other_pairs_Å": {"Ru–Ru": 3.24, "Mg–Ru": 3.9}, "lowest_mixture_of_other_formulas": [{"formula": "Sc2Mg2Ru", "space_group": "I4/mmm", "share_of_atoms": 0.833, "formation_energy_eV_per_atom": -0.347, "structure_is_from": "Alexandria"}, {"formula": "Mg", "share_of_atoms": 0.167}], "energy_above_that_mixture_meV_per_atom": -1}, "notes_on_the_results": {"notes": ["The formation energy is relative to hcp Sc (ferromagnetic in r²SCAN, unlike the real metal; the moments lower it by about 40 meV per atom), hcp Mg and hcp Ru.", "No lower state came from starting with parallel spins."]}, "run_times": {"relaxation_and_ground_state": ["r²SCAN single point, 5 runs (6 atoms): from 6 s (256 k-points, light settings) to 12 s (676 k-points) on 4 vCPUs (AMD EPYC), summing to 51 s.", "r²SCAN relaxation (6 atoms, 288 k-points, 5 steps): 16 s on 4 vCPUs (AMD EPYC).", "r²SCAN single point with band energies (6 atoms, 392 k-points, bands at 164 k-points): 17 s on 4 vCPUs (AMD EPYC).", "Together these used 5.6 vCPU-minutes."]}}